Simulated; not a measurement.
{"material": "amorphous B₃₆Ge₃₄Si₃₀ oxide", "nominal_atomic_percent": {"B": 12.77, "Ge": 12.06, "O": 64.54, "Si": 10.64}, "how_its_cells_were_made": "The learned potential PET-MAD-S 1.6 cooled 6 melts of about 100 atoms (starting temperature 4000 to 4400 K) at 110 to 120 K/ps, with its pressure corrected to DFT's, to 45% of their starting temperature, and then to 300 K in a few ps. VASP, in r²SCAN+rVV10 without spin, then relaxed each glass's atoms and volume at 0 K. Springs kept the hot anions from pairing. So fast a quench leaves more disorder than a real glass has, and the composition may really crystallise or unmix.", "cells": 6, "density": {"method": "The volume that VASP's r²SCAN+rVV10 gave after the learned potential's quench.", "known_error": "It was 4% from the measured density (root mean square) in 45 oxide glasses and dense films.", "g_per_cm3": 2.65}, "thermal_conductivity": {"method": "Calculated by the harmonic theory of Allen and Feldman, in r²SCAN+rVV10 without spin, by our plane-wave PAW DFT code. That relaxed each cell's atoms again at its volume, to 0.003 eV/Å, and found its force constants by perturbation theory, at 500 eV and Γ. They were interpolated to 4×4×4 wavevectors, with the long-ranged forces of the Born charges. A mode's diffusivity sums its couplings to the others by the heat flux, and we gave that sum's delta function a Gaussian's standard deviation of 1.5 to 1.6 meV, which is four spacings of the lower half of the modes. The modes have Bose–Einstein statistics, and the structure is frozen at every temperature. Anharmonicity, the long free paths of sound waves, any electrons' heat and a film's interfaces are left out.", "known_error": "It usually reads low, and it failed its check on films. For about 55 bulk oxide glasses at room temperature, it gave a median 0.8 of the measured value, and 0.65 to 1.1 for eight in ten. About a quarter of those were measured as diffusivities, which we multiplied by our own heat capacities. For 19 oxide and nitride films the median was 0.8 too, but that range was 0.5 to 1.6, and it predicted the changes between one laboratory's films no better than assuming none. In–Zn and In–Ga–Zn oxides read 0.45 to 0.75, and no oxide of Hf or Zr could be checked. Other temperatures are nearly unchecked, and the cold values can be much lower still, as Si₃N₄'s was at 100 K.", "numerical_tests": "In tests on three to fourteen oxide cells each, other k-points, a higher cutoff or HSE06 moved the value at 300 K by under 2%. Twice the atoms moved Al₂O₃'s by 2%, and SiO₂'s by −1 ± 8%. VASP's force constants, with our own sum, agreed within 3% in two cells.", "cautions": ["Some of these results are doubtful; see the notes after them."], "at_300_k_w_per_m_k": 0.562, "its_standard_error_over_the_cells": 0.01, "by_cell_at_300_k_w_per_m_k": {"1": 0.616, "2": 0.519, "3": 0.537, "4": 0.568, "5": 0.563, "6": 0.569}, "thermal_diffusivity_at_300_k_mm2_per_s": 0.332, "by_temperature_w_per_m_k": {"100 K": 0.345, "150 K": 0.435, "200 K": 0.492, "250 K": 0.532, "300 K": 0.562, "400 K": 0.607, "500 K": 0.637, "600 K": 0.659}, "notes_on_the_results": {"cautions": ["In cell 1, some interpolated modes away from Γ are imaginary, and are left out."]}}, "minimum_thermal_conductivity": {"method": "Cahill and Pohl's formula, for comparison, with the speeds of sound from Voigt's averages of VASP's r²SCAN+rVV10 elastic constants. For those a learned potential proposed how the ions follow a strain.", "known_error": "For about 75 oxides and nitrides, the value at 300 K was a median 1.0 times the measured one, and 0.7 to 1.6 for eight in ten. Such cells' Young's moduli average about a fifth under the measured ones, so the speeds are probably a tenth low.", "longitudinal_and_transverse_speeds_km_per_s": [4.31, 2.51], "at_300_k_w_per_m_k": 0.8, "at_high_temperature_w_per_m_k": 0.86}, "thermodynamics": {"method": "Our harmonic sums over the same r²SCAN+rVV10 modes of our DFT code, at constant volume.", "known_error": "They weren't checked against measurements. They leave out anharmonicity, expansion, the glass transition and the configurational entropy.", "heat_capacity_j_per_g_k": {"100 K": 0.261, "150 K": 0.381, "200 K": 0.482, "250 K": 0.567, "300 K": 0.639, "400 K": 0.751, "500 K": 0.829, "600 K": 0.883}, "vibrational_entropy_at_300_k_j_per_k_and_mole_of_atoms": 15.9, "zero_point_energy_mev_per_atom": 104.0}, "vibrations": {"method": "Our sums over the same harmonic r²SCAN+rVV10 modes and Allen–Feldman diffusivities of our DFT code, with the cells pooled. A participation ratio is 1 where all atoms share a mode's energy equally.", "known_error": "They weren't checked against measurements. In four cells of various glasses, VASP's wavenumbers agreed within about 5 cm⁻¹ (root mean square). So small a cell describes the lowest band poorly, and overstates a localised mode's participation ratio.", "columns": ["per cent of the modes", "their mean diffusivity in mm²/s", "per cent of the conductivity at 300 K", "their mean participation ratio at Γ", "per cent of the infrared intensity at Γ, by the Born charges of every cell"], "by_wavenumber_per_cm": {"0 to 100": [8.9, 0.675, 29.7, 0.43, 0.1], "100 to 200": [13.0, 0.495, 30.9, 0.42, 0.6], "200 to 300": [12.8, 0.34, 19.4, 0.4, 2.9], "300 to 400": [10.1, 0.206, 8.3, 0.34, 3.4], "400 to 500": [7.4, 0.149, 3.8, 0.27, 3.7], "500 to 600": [6.8, 0.116, 2.3, 0.21, 3.0], "600 to 700": [8.4, 0.1, 2.0, 0.19, 3.9], "700 to 800": [5.8, 0.085, 0.9, 0.17, 3.8], "800 to 900": [5.0, 0.076, 0.5, 0.1, 9.8], "900 to 1000": [4.4, 0.096, 0.5, 0.1, 9.9], "1000 to 1100": [5.4, 0.156, 0.7, 0.11, 15.2], "1100 to 1200": [3.6, 0.115, 0.3, 0.11, 6.8], "1200 to 1300": [1.9, 0.112, 0.1, 0.08, 10.1], "1300 to 1400": [4.5, 0.253, 0.4, 0.12, 19.9], "1400 to 1500": [2.1, 0.255, 0.1, 0.08, 6.8], "1500 to 1600": [0.1, 0.094, 0.0, 0.02, 0.3]}}, "dielectric_response": {"method": "Perturbation theory in r²SCAN+rVV10 by our DFT code, on a shifted 2×2×2 mesh, with the ions' part from the harmonic modes at Γ. One soft mode can dominate that part in a cell, so these are medians over every cell.", "known_error": "These weren't themselves checked against measurements. In 356 oxide cells both constants were a median 2% above those of a method in VASP, whose static constant erred by about 25% against measured oxides. That one was 1.6 to 1.8 times too high for five of nine films with much La or Zr, and only 0.4 to 0.6 of the four highest measured constants, those of Nb₂O₅, SrTa₂O₆, LaLuO₃ and a bismuth borate.", "electronic_dielectric_constant": 2.28, "static_dielectric_constant": 4.25, "mean_born_charges_e": {"B": 2.23, "Ge": 3.22, "O": -1.59, "Si": 3.29}}, "run_times": ["r²SCAN+rVV10 relaxation, perturbation theory with a field and Allen–Feldman sums in our DFT code, 6 runs (96 to 104 atoms): 471 to 524 s each on 16 vCPUs (AMD EPYC)."]}